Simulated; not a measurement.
{"formula": "CaPt4Au8", "space_group": "I4/mmm", "property": "relaxed structure and formation energy", "method": {"name": "r²SCAN", "program": "dft", "known_error": "On alloys and other crystals with few anions or none in our tests, it missed measured formation enthalpies by 0.05 eV per atom and volumes by 1.5% on average. Its competing phases and elements may have used any of our builds. Put on one zero, their energies agreed within 0.13 meV per atom in nine of ten, but about one magnetic run in fifty ended in another state."}, "notes": ["A learned potential took the relaxation's first steps, and DFT finished it. No distortion of lower symmetry was looked for, except any that an order of spins or orbitals brings, so the crystal may be unstable against one.", "The values with spin–orbit coupling rest on a further run, with no atom moved. All the others leave it out.", "The hull is built from a list of measured and predicted phases of these elements, in the same method. Most of those were relaxed by a learned potential and then loosely by DFT, which in a few left the potential's cell as it was.", "In our tests the cohesive energies of 22 transition metals missed by 0.4 eV per atom on average, and a compound carries its elements' errors in proportion.", "The states at the Fermi level are averaged over about 0.1 eV.", "A label such as Au1 counts that element's sites, in the structure's order.", "The formation energy is relative to fcc Ca, fcc Pt and fcc Au.", "Our list of phases has no other structure of this formula, so none was compared."], "values": {"formation_energy_eV_per_atom": -0.219, "energy_above_hull_meV_per_atom": 45, "cohesive_energy_eV_per_atom": 4.23, "band_gap_eV": 0.0, "states_at_fermi_level_per_eV_per_atom": 0.47, "unenhanced_sommerfeld_coefficient_mJ_per_K2_per_mol_of_atoms": 1.1, "density_g_per_cm3": 16.63, "volume_Å3_per_atom": 18.4, "magnetic_order": "none", "formation_energy_with_spin_orbit_eV_per_atom": -0.214, "band_gap_with_spin_orbit_eV": 0.0, "states_at_fermi_level_with_spin_orbit_per_eV_per_atom": 0.49, "dimensions_of_bonding": 3, "is_polar": false, "nearest_neighbours_Å": {"Pt–Au": 2.72, "Ca–Au": 3.06}, "neighbours": {"Ca": "12 Au (4 at 3.06 and 8 at 3.46 Å) and 8 Pt at 3.56 Å", "Pt": "8 Au (4 at 2.72 and 4 at 2.80 Å), 2 Pt at 2.78 Å and 2 Ca at 3.56 Å [icosahedron]", "Au1": "4 Pt at 2.80 Å, 9 Au (5 at 2.96 to 3.15 and 4 at 3.56 Å) and 1 Ca at 3.06 Å", "Au2": "4 Pt at 2.72 Å, 6 Au (2 at 2.90, 2 at 2.96 and 2 at 3.03 Å) and 2 Ca at 3.46 Å [distorted icosahedron]"}, "lowest_mixture_of_other_formulas": [{"formula": "Au", "share_of_atoms": 0.615}, {"formula": "Ca2Pt7", "space_group": "R-3m", "share_of_atoms": 0.231, "formation_energy_eV_per_atom": -0.75, "structure_is_by_analogy": true}, {"formula": "CaPt5", "space_group": "P6/mmm", "share_of_atoms": 0.154, "formation_energy_eV_per_atom": -0.589, "structure_is_from": "the Materials Project"}], "energy_above_that_mixture_meV_per_atom": 45}, "structure": {"cell": {"a": 9.274, "c": 5.563}, "sites": [["Ca", "2a", 0, 0, 0], ["Pt", "8f", 0.25, 0.25, 0.25], ["Au", "8i", 0.3303, 0, 0], ["Au", "8j", 0.2786, 0.5, 0]], "relaxed_in": "r²SCAN", "before_relaxation": {"source": "a calculated one from the Alexandria database", "space_group": "I4/mmm", "cell": {"a": 9.348, "c": 5.628}, "sites": [["Ca", "2a", 0, 0, 0], ["Pt", "8f", 0.25, 0.25, 0.25], ["Au", "8i", 0.331, 0, 0], ["Au", "8j", 0.2781, 0.5, 0]]}}, "notes_on_the_results": {"notes": ["No lower state came from starting with parallel or opposed spins."]}, "run_times": {"relaxation_and_ground_state": ["The learned potential PET-MAD, first guess at the structure, which DFT may not use (13 atoms): 12 s on 4 vCPUs (AMD EPYC).", "r²SCAN single point, 7 runs (13 atoms): from 14 s (160 k-points, light settings) to 36 s (160 k-points, spin-polarised, light settings) on 4 vCPUs (Intel Xeon), summing to 3.0 min.", "r²SCAN single point, 5 runs (spin-polarised, light settings): from 14 s (13 atoms, 160 k-points) to 85 s (26 atoms, 96 k-points) on 16 vCPUs (Intel Xeon), summing to 3.4 min.", "r²SCAN relaxation, 2 runs (13 atoms): 19 s (360 k-points, 5 steps) and 24 s (160 k-points, 6 steps) on 16 vCPUs (Intel Xeon).", "r²SCAN single point with band energies (13 atoms, 180 k-points, bands at 94 k-points): 10 s on 16 vCPUs (Intel Xeon).", "r²SCAN single point with density of states (13 atoms, 6×6×6 k-mesh, 12×12×12 k-mesh for the density of states): 36 s on 16 vCPUs (Intel Xeon).", "r²SCAN+SOC single point with density of states (13 atoms, 6×6×6 k-mesh, 12×12×12 k-mesh for the density of states): 89 s on 16 vCPUs (Intel Xeon).", "Together these used 1.9 vCPU-hours."]}}